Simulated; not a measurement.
{"formula": "MnI2", "space_group": "P-3m1", "property": "phonon spectrum", "method": {"name": "harmonic phonons by finite displacements in r²SCAN+U+rVV10", "program": "The DFT code for the forces and phonopy 4.13 for the interpolation, with our own scripts for the force constants and sums", "known_error": "In our tests of r²SCAN on magnetic insulators, mostly with a U, the highest optical frequency at Γ, without any longitudinal shift, was typically 1% from the measured one and at worst 35% (17 crystals), and the entropy, which lacks the spins' part, up to 22% too low (4)."}, "notes": ["The force constants are from frozen waves at 8 distinct wavevectors, on a superlattice that is at least 13 Å across.", "The LO–TO splitting is from Born charges and ε∞ found by perturbation theory with PBEsol+U, on the crystal as relaxed in PBEsol+U, with a U of 3.9 eV on Mn, so the longitudinal modes and the highest frequency are less sure than the rest.", "The optical frequencies at Γ are without the shift of the longitudinal modes.", "The sums over the modes are given whether or not the crystal survives to each temperature, and leave out anharmonicity, thermal expansion and the spins' part.", "An instability between the calculated wavevectors could be missed, as could a weak one to a uniform strain.", "The Debye temperature is that of a Debye spectrum with the same mean frequency, and can lie far from the usual one, which rests on the sound waves.", "The dispersion's lines are in the reciprocal axes of the conventional cell, and run from Γ up to the wave that doubles the primitive cell. A point with * is interpolated, which is least sure for the lowest branches, and can make a real mode imaginary. At ζ = 0 the longitudinal modes have their shift for that direction.", "The values leave out spin–orbit coupling.", "The remaining notes are on the crystal's structure and ground state.", "In our tests on five chlorides and bromides, the gap in r²SCAN with a U was up to 1.5 eV too narrow.", "With spin–orbit coupling a gap in r²SCAN+U+rVV10 is usually too narrow, so it needn't be nearer the real one than the gap without.", "r²SCAN+U+rVV10 can choose the wrong magnetic order, or give one to a crystal that really has none."], "values": {"has_imaginary_modes": false, "highest_frequency_cm-1": 201, "optical_frequencies_at_gamma_cm-1": [66, 66, 114, 120, 120, 185], "highest_longitudinal_frequency_at_gamma_cm-1": 199, "frequencies_at_zone_boundary_cm-1": {"A": [18, 18, 36, 62, 62, 108, 121, 121, 201], "L": [55, 57, 69, 82, 86, 112, 124, 130, 179], "M": [59, 61, 64, 83, 85, 110, 125, 129, 182]}, "dispersion_cm-1": {"(ζ, 0, 0)": {"ζ = 0": [0, 0, 0, 66, 66, 114, 120, 172, 185], "ζ = 1/8*": [14, 21, 36, 67, 75, 112, 121, 171, 178], "ζ = 1/4": [32, 39, 65, 69, 90, 107, 122, 148, 180], "ζ = 3/8*": [50, 52, 67, 80, 92, 107, 124, 131, 182], "ζ = 1/2": [59, 61, 64, 83, 85, 110, 125, 129, 182]}, "(ζ, ζ, 0)": {"ζ = 0": [0, 0, 0, 66, 66, 114, 120, 172, 185], "ζ = 1/6*": [35, 50, 69, 76, 84, 106, 124, 150, 173], "ζ = 1/4": [52, 74, 77, 78, 86, 105, 127, 142, 164], "ζ = 1/3*": [59, 74, 74, 90, 90, 105, 122, 151, 151], "ζ = 1/2": [59, 61, 64, 83, 85, 110, 125, 129, 182]}, "(0, 0, ζ)": {"ζ = 0": [0, 0, 0, 66, 66, 114, 120, 120, 199], "ζ = 1/8*": [7, 7, 13, 65, 65, 113, 120, 120, 199], "ζ = 1/4*": [12, 12, 25, 64, 64, 111, 121, 121, 200], "ζ = 3/8*": [16, 16, 33, 63, 63, 109, 121, 121, 201], "ζ = 1/2": [18, 18, 36, 62, 62, 108, 121, 121, 201]}}, "density_of_states": {"bin_width_cm-1": 20, "percent_of_modes": [1, 6, 13, 23, 12, 11, 16, 6, 10, 2, 0]}, "mean_frequency_cm-1": 97, "mean_frequency_by_element_cm-1": {"Mn": 127, "I": 82}, "debye_temperature_of_the_mean_frequency_K": 186, "widest_gap_cm-1": 6, "branch_groups": [{"branches": 6, "range_cm-1": [0, 114], "kinetic_energy_percent": {"I": 88, "Mn": 12}}, {"branches": 3, "range_cm-1": [120, 201], "kinetic_energy_percent": {"Mn": 76, "I": 24}}], "zero_point_energy_meV_per_atom": 18.0, "vibrational_free_energy_meV_per_atom": {"50 K": 16, "100 K": 8, "200 K": -23, "298 K": -66, "600 K": -242, "1000 K": -536}, "vibrational_entropy_J_per_K_mol_atoms": {"50 K": 9.1, "100 K": 21.5, "200 K": 37.2, "298 K": 46.8, "600 K": 64.0, "1000 K": 76.7}, "isochoric_heat_capacity_J_per_K_mol_atoms": {"50 K": 14.0, "100 K": 20.9, "200 K": 23.8, "298 K": 24.4, "600 K": 24.8, "1000 K": 24.9}, "isochoric_specific_heat_at_298_K_J_per_g_K": 0.237, "mean_on_site_force_constant_N_per_m": {"Mn": 58, "I": 58}, "rms_displacement_along_one_axis_at_298_K_Å": {"Mn": 0.143, "I": 0.131}, "rms_displacement_along_one_axis_at_0_K_Å": {"Mn": 0.055, "I": 0.044}, "rms_displacement_by_axis_at_298_K_Å": {"Mn": {"c": 0.166, "perpendicular to c": 0.13}, "I": {"c": 0.139, "perpendicular to c": 0.127}}}, "structure": {"cell": {"a": 4.144, "c": 6.843}, "sites": [["Mn", "1a", 0, 0, 0], ["I", "2d", "1/3", "2/3", 0.2438]], "relaxed_in": "r²SCAN+U+rVV10 (U = 1.7 eV on Mn)", "starting_structure": "a calculated one from the Materials Project"}, "ground_state": {"method": "r²SCAN+U+rVV10", "program": "dft", "energy_above_hull_meV_per_atom": 0, "magnetic_order": "antiferromagnetic"}, "notes_on_the_results": {"notes": ["The zone's boundary is listed only where a wave doubles the cell. The softest mode there has 81% of its kinetic energy on I and 19% on Mn, and moves the atoms mostly perpendicular to c.", "The forces are those of its calculated antiferromagnetic order at 0 K."]}, "run_times": {"this_property": ["r²SCAN+U+rVV10 single point (6 atoms, 96 k-points, spin-polarised): 16 s on 4 vCPUs (AMD EPYC).", "r²SCAN+U+rVV10 single point, 26 runs (spin-polarised): from 11 s (6 atoms, 96 k-points) to 59 s (24 atoms, 24 k-points) on 16 vCPUs (AMD EPYC), summing to 13 min.", "PBEsol+U single point (6 atoms, 72 k-points, spin-polarised): 8 s on 4 vCPUs (AMD EPYC).", "PBEsol+U relaxation, 2 runs (6 atoms, spin-polarised): 11 s (72 k-points, 7 steps) and 12 s (225 k-points, 4 steps) on 4 vCPUs (AMD EPYC).", "PBEsol+U single point with band energies, 2 runs (6 atoms, 225 k-points, spin-polarised): 8 s (bands at 21 k-points) and 14 s (bands at 60 k-points) on 4 vCPUs (AMD EPYC).", "PBEsol+U DFPT permittivity and Born charges with their ground state (6 atoms, 98 k-points, further k-points of its own for the field's response, spin-polarised): 20 s on 16 vCPUs (AMD EPYC).", "phonopy, phonon spectrum and thermal properties from given force constants (3 atoms): 2 s on 4 vCPUs (AMD EPYC).", "phonopy, phonon density of states from given force constants (3 atoms): 2 s on 4 vCPUs (AMD EPYC).", "phonopy, phonon dispersion from given force constants (3 atoms): 2 s on 4 vCPUs (AMD EPYC).", "Together these used 3.6 vCPU-hours."]}}